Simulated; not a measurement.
{"formula": "SiS2", "space_group": "Ibam", "property": "band gap under pressure", "method": {"name": "r²SCAN+rVV10, from cells of slightly less and more volume with the shape and atoms relaxed, at 0 K", "program": "dft", "known_error": "In our tests of r²SCAN on nine mostly stiff crystals without moments, the gap's dE/d ln V was on average 1.0 eV from the measured one and its dE/dP 7 meV per GPa, though a soft crystal's error per GPa can be many times that."}, "notes": ["Its molecules, chains or layers are only weakly bound to one another, so the modulus, and any slope per GPa, is rough.", "The remaining notes are on the crystal's structure and ground state.", "The crystal lies 7 meV per atom above another structure of this formula, one from the Materials Project in space group P2_1/c, whose strongest bonds, judged by their lengths, form layers.", "A real form can lie above another if it is made at high pressure or temperature. DFT can also misrank two forms, as r²SCAN puts rutile above anatase, and hcp Co above bcc.", "The gap in r²SCAN+rVV10 is typically 20 to 30% too narrow, by our tests."], "values": {"gap_slope_with_pressure_meV_per_GPa": -174, "gap_slope_with_log_volume_eV": 2.13, "least_direct_gap_slope_with_log_volume_eV": 1.26, "hydrostatic_bulk_modulus_GPa": 12.2}, "structure": {"cell": {"a": 5.538, "b": 9.543, "c": 5.524}, "sites": [["Si", "4a", 0, 0, 0.25], ["S", "8j", 0.2109, 0.1184, 0]], "relaxed_in": "r²SCAN+rVV10", "starting_structure": "a measured one from the Crystallography Open Database"}, "ground_state": {"method": "r²SCAN+rVV10", "program": "dft", "energy_above_hull_meV_per_atom": 7, "band_gap_eV": 3.09, "magnetic_order": "none"}, "notes_on_the_results": {"notes": ["With 2% less and more volume (steps of 0.02 in ln V), and the shape and atoms relaxed, the pressure changes by +0.27 and −0.22 GPa, which is a bulk modulus of 12.2 GPa. Each 1% of volume changes a by 0.52%, b by 0.41% and c by 0.07%.", "The r²SCAN+rVV10 gap changes by −43 meV when squeezed and by +42 meV when stretched, so dE/d ln V is 2.13 eV and dE/dP is −173.9 meV per GPa.", "The least direct gap changes by −24 meV when squeezed and by +26 meV when stretched, so its dE/d ln V is 1.26 eV and its dE/dP is −103.1 meV per GPa."]}, "run_times": {"this_property": ["r²SCAN+rVV10 relaxation in a fixed cell, 6 runs (6 atoms, 245 k-points): from 3 s (1 step) to 11 s (3 steps) on 16 vCPUs (AMD EPYC), summing to 36 s.", "r²SCAN+rVV10 single point with band energies, 3 runs (6 atoms, 72 k-points, bands at 34 k-points): 6 to 7 s each on 4 vCPUs (AMD EPYC), summing to 19 s.", "Together these used 11 vCPU-minutes."]}}